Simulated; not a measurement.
{"formula": "La2Ir4GeAs3", "space_group": "P-4m2", "property": "orbital make-up of the electronic states", "method": {"name": "r²SCAN, with Löwdin's projections of the states", "program": "our DFT code", "known_error": "In our tests on 61 crystals, our DFT code and VASP agreed within 0.05 eV on a centre and 1 point on a share nine times in ten, but another choice of orbitals often changes a share by 10 to 60% of itself, and typically moves a centre by 0.1 eV, or by 0.3 for an early metal's d and 0.7 for a metal's p."}, "notes": ["Our DFT code projects the states on free atoms' orbitals, made orthogonal by Löwdin's method, and our own script averages over energy, so counts and shares are approximate.", "A shell's centre is the mean energy of the middle 80% of its filled states, over all its element's atoms, and its marks are the means around their 10% and 90% points. Its count includes its share of the bonds, so a formally empty shell has one too.", "Energies are from the Fermi level, and states are counted down to −12 eV, or −17 for La 5d, Ge 4s, Ge 4p, As 4s and As 4p. A shell may have gaps between its marks, so its centre is a mean and needn't be a level. Weight in a distant band can pull a mark far out, and the centre too.", "Densities of states are of both spins, and are converged to about 5%, except beside narrow peaks and in dips. Those at the Fermi level are averaged over about 0.1 eV, so beside a steep edge they take in its tail.", "The rest of the states lies in shells that aren't named, such as most elements' outer s, or in no orbital, as between the atoms. Most metals' empty p shells aren't projected on, so their neighbours' counts and shares take in part of that weight.", "The d shell of La is wide enough to take in part of the neighbours' states, so its weight in the filled states and at the Fermi level can be too high.", "The f shell of La is empty in the free atom, so its count is mixed in from other states, and its weight in the filled states and at the Fermi level depends much on the projection.", "These states are calculated without spin–orbit coupling, which would split Ir 5d."], "structure": {"cell": {"a": 4.284, "c": 10.142}, "sites": [["La", "2g", 0, 0.5, 0.2554], ["Ir", "1a", 0, 0, 0], ["Ir", "1b", 0.5, 0.5, 0], ["Ir", "2g", 0, 0.5, 0.6211], ["Ge", "1c", 0.5, 0.5, 0.5], ["As", "1d", 0, 0, 0.5], ["As", "2g", 0, 0.5, 0.8625]], "relaxed_in": "r²SCAN", "starting_structure": "a calculated one from the Alexandria database"}, "values": {"filled_shells": {"La 5d": {"electrons_per_atom": 2.3, "centre_eV": -2.96, "lower_mark_eV": null, "upper_mark_eV": -0.4}, "La 4f": {"electrons_per_atom": 0.2, "centre_eV": -2.04, "lower_mark_eV": -5.3, "upper_mark_eV": -0.2}, "Ir 5d": {"electrons_per_atom": 7.9, "centre_eV": -3.22, "lower_mark_eV": -5.6, "upper_mark_eV": -1.3}, "Ge 4s": {"electrons_per_atom": 1.4, "centre_eV": -9.31, "lower_mark_eV": -10.8, "upper_mark_eV": -3.6}, "Ge 4p": {"electrons_per_atom": 2.7, "centre_eV": -3.89, "lower_mark_eV": -7.9, "upper_mark_eV": -0.6}, "As 4s": {"electrons_per_atom": 1.5, "centre_eV": -12.35, "lower_mark_eV": -13.0, "upper_mark_eV": -6.7}, "As 4p": {"electrons_per_atom": 3.4, "centre_eV": -4.94, "lower_mark_eV": -6.9, "upper_mark_eV": -1.3}}, "states_at_the_fermi_level_per_eV_per_atom": 0.52, "mean_states_per_eV_per_atom_in_ranges_from_the_fermi_level": {"−1.5 to 0 eV": 0.53, "−0.3 to 0 eV": 0.47, "0 to 0.3 eV": 0.53, "0 to 1.5 eV": 0.41}, "shares_at_the_fermi_level_percent": {"Ir 5d": 35, "La 5d": 26, "As 4p": 16, "Ge 4p": 6, "La 4f": 5, "As 4s": 3, "Ge 4s": 1, "the rest": 8}, "states_at_the_fermi_level_per_eV_per_atom_of_its_element": {"La 5d": 0.69, "La 4f": 0.12, "Ir 5d": 0.46, "Ge 4s": 0.076, "Ge 4p": 0.33, "As 4s": 0.049, "As 4p": 0.28}}, "ground_state": {"method": "r²SCAN", "program": "our DFT code", "energy_above_hull_meV_per_atom": 29, "magnetic_order": "none"}, "notes_on_the_results": {"notes": ["Part of La 5d lies far down, among the s bands, which pull its lower mark down to −9.1 eV, so that isn't given as a value.", "Within 1.5 eV of the Fermi level the density of states, per eV and atom and averaged over about 0.1 eV, is highest (0.75) at the lower end of that range. Within 1.5 eV of the Fermi level it is lowest (0.28) at +1.20 eV."]}, "run_times": {"this_property": ["Our DFT code, r²SCAN single point with density of states (10 atoms, 256 k-points, 1,575-point k-mesh for the density of states): 32 s on 16 vCPUs (AMD EPYC)."]}}